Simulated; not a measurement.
{"formula": "MgNbIrCu", "space_group": "F-43m", "property": "relaxed structure and formation energy", "method": {"name": "r²SCAN", "program": "dft", "known_error": "On alloys and other crystals with few anions or none in our tests, it missed measured formation enthalpies by 0.05 eV per atom and volumes by 1.5% on average. Its competing phases and elements may have used any of our builds. Put on one zero, their energies agreed within 0.13 meV per atom in nine of ten, but about one magnetic run in fifty ended in another state."}, "notes": ["A learned potential took the relaxation's first steps, and DFT finished it. No distortion of lower symmetry was looked for, except any that an order of spins or orbitals brings, so the crystal may be unstable against one.", "The values with spin–orbit coupling rest on a further run, with no atom moved and the spins started along c. All the others leave it out.", "The hull is built from a list of measured and predicted phases of these elements, in the same method. Most of those were relaxed by a learned potential and then loosely by DFT, which in a few left the potential's cell as it was.", "In our tests the cohesive energies of 22 transition metals missed by 0.4 eV per atom on average, and a compound carries its elements' errors in proportion.", "The states at the Fermi level are averaged over about 0.1 eV.", "Our list of phases has no other structure of this formula, so none was compared."], "caution": "Some of these results are doubtful; see the notes after them.", "structure": {"cell": {"a": 6.244}, "sites": [["Mg", "4a", 0, 0, 0], ["Nb", "4b", 0.5, 0.5, 0.5], ["Ir", "4c", 0.25, 0.25, 0.25], ["Cu", "4d", 0.75, 0.75, 0.75]], "relaxed_in": "r²SCAN", "before_relaxation": {"source": "a calculated one from the Alexandria database", "space_group": "F-43m", "cell": {"a": 6.296}, "sites": [["Mg", "4a", 0, 0, 0], ["Nb", "4b", 0.5, 0.5, 0.5], ["Ir", "4c", 0.25, 0.25, 0.25], ["Cu", "4d", 0.75, 0.75, 0.75]]}}, "values": {"formation_energy_eV_per_atom": -0.285, "energy_above_hull_meV_per_atom": 102, "cohesive_energy_eV_per_atom": 5.08, "band_gap_eV": 0.0, "states_at_fermi_level_per_eV_per_atom": 1.26, "unenhanced_sommerfeld_coefficient_mJ_per_K2_per_mol_of_atoms": 2.96, "density_g_per_cm3": 10.17, "volume_Å3_per_atom": 15.22, "magnetic_order": "ferromagnetic", "kind_of_order_is_decided_in_this_method": false, "net_moment_μB_per_formula_unit": 0.16, "formation_energy_with_spin_orbit_eV_per_atom": -0.283, "band_gap_with_spin_orbit_eV": 0.0, "dimensions_of_bonding": 3, "is_polar": false, "nearest_neighbours_Å": {"Mg–Cu": 2.7, "Mg–Ir": 2.7, "Nb–Ir": 2.7}, "neighbours": {"Mg": "4 Ir at 2.70 Å, 4 Cu at 2.70 Å and 6 Nb at 3.12 Å", "Nb": "4 Ir at 2.70 Å, 4 Cu at 2.70 Å and 6 Mg at 3.12 Å", "Ir": "4 Nb at 2.70 Å, 4 Mg at 2.70 Å and 6 Cu at 3.12 Å", "Cu": "4 Mg at 2.70 Å, 4 Nb at 2.70 Å and 6 Ir at 3.12 Å"}, "lowest_mixture_of_other_formulas": [{"formula": "MgCu2", "space_group": "Fd-3m", "share_of_atoms": 0.375, "formation_energy_eV_per_atom": -0.126, "structure_is_from": "the Materials Project"}, {"formula": "Mg2NbIr3", "space_group": "Cmmm", "share_of_atoms": 0.375, "formation_energy_eV_per_atom": -0.582, "structure_is_from": "Alexandria"}, {"formula": "Nb3Ir", "space_group": "Pm-3n", "share_of_atoms": 0.25, "formation_energy_eV_per_atom": -0.487, "structure_is_from": "the Materials Project"}], "energy_above_that_mixture_meV_per_atom": 102}, "notes_on_the_results": {"notes": ["The formation energy is relative to hcp Mg, bcc Nb, fcc Ir and fcc Cu.", "The magnetic order is undecided, since the lowest states are too close to rank with confidence. DFT often gives a metal weak moments that the real one lacks, so this one's may not be real.", "Its states at the Fermi level have no value with spin–orbit coupling, since the ground state and the further runs with it and without it don't all have the same net moment, which may or may not be the coupling's doing.", "The moments vanish in a run with spin–orbit coupling, so the magnetic order that is given may exist only without it."]}, "run_times": {"relaxation_and_ground_state": ["The learned potential PET-MAD, first guess at the structure, which DFT may not use (4 atoms): 14 s on 4 vCPUs (Intel Xeon).", "r²SCAN single point, 7 runs: from 6 s (4 atoms, 8×8×8 k-mesh, spin-polarised, light settings) to 24 s (8 atoms, 256 k-points, spin-polarised, light settings) on 4 vCPUs, summing to 83 s.", "r²SCAN relaxation, 2 runs (4 atoms): 11 s (9×9×9 k-mesh, 4 steps) and 14 s (15×15×15 k-mesh, 2 steps) on 4 vCPUs.", "r²SCAN relaxation (4 atoms, 15×15×15 k-mesh, spin-polarised, 3 steps): 17 s on 16 vCPUs (AMD EPYC).", "r²SCAN single point with band energies (4 atoms, 15×15×15 k-mesh, bands at 132 k-points, spin-polarised): 23 s on 4 vCPUs (AMD EPYC).", "r²SCAN single point with density of states (4 atoms, 13×13×13 k-mesh, spin-polarised): 24 s on 4 vCPUs (Intel Xeon).", "r²SCAN+SOC single point with density of states (4 atoms, 13×13×13 k-mesh): 33 s on 16 vCPUs (AMD EPYC).", "Together these used 25 vCPU-minutes."]}}